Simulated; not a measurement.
{"formula": "Pd3PtGe2", "space_group": "Ibam", "property": "electric field gradients and quadrupole couplings", "method": {"name": "r²SCAN", "program": "our DFT code", "known_error": "These runs use's own PAW data, which differ from the ground state's."}, "notes": ["The gradients are for atoms at rest. Vzz is the tensor's principal value of largest size. A coupling is the size of eQVzz/h, for the isotope's tabulated quadrupole moment Q (Stone, IAEA, INDC(NDS)-0833, 2021). A site's number counts its element's sites in the structure's order.", "Spin–orbit coupling is left out, which can move the gradients at and beside Pt. In our tests it moved some heavy elements' by next to nothing, and Bi's in Bi₂Se₃ by over half.", "We haven't compared a gradient at Pt with measurement, so the known error doesn't cover it."], "caution": "Some of these results are doubtful; see the notes after them.", "values": {"sites": {"Pd1": {"Vzz_1e21_V_per_m2": 4.8, "asymmetry": 0.38, "isotope": "105Pd", "quadrupole_coupling_size_MHz": 76.6, "highest_NQR_line_MHz": 22.4}, "Pd2": {"Vzz_1e21_V_per_m2": -3.82, "asymmetry": 0.01, "isotope": "105Pd", "quadrupole_coupling_size_MHz": 61.0, "highest_NQR_line_MHz": 18.3}, "Pt": {"Vzz_1e21_V_per_m2": 12.1, "asymmetry": 0.31, "Vzz_axis": "along b"}, "Ge": {"Vzz_1e21_V_per_m2": -7.25, "asymmetry": 0.07, "isotope": "73Ge", "quadrupole_coupling_size_MHz": 34.4, "highest_NQR_line_MHz": 5.73}}}, "structure": {"cell": {"a": 5.43, "b": 12.794, "c": 5.423}, "sites": [["Pd", "4a", 0, 0, 0.25], ["Pd", "8j", 0.2426, 0.1833, 0], ["Pt", "4b", 0.5, 0, 0.25], ["Ge", "8j", 0.2469, 0.3708, 0]], "relaxed_in": "r²SCAN", "starting_structure": "a calculated one from the Alexandria database"}, "ground_state": {"method": "r²SCAN", "program": "our DFT code", "energy_above_hull_meV_per_atom": 38, "magnetic_order": "none"}, "notes_on_the_results": {"notes": ["By Löwdin's projections in our DFT code, Pt's d orbitals hold 9.00 electrons, and dxy + dx²−y² − (dxz + dyz)/2 − dz² is −0.02, with z along the axis of Vzz. These counts move charge from anions to cations, so they compare only between sites with like neighbours, and to about 0.03 electron. A positive imbalance makes Vzz more positive, but uneven p orbitals, which aren't counted, often outweigh it.", "The gradient at Pd1, Pd2 and Pt is what is left of large parts that cancel. In our repeats of gradients over 0.3 × 10²¹ V/m² that passed our other checks, our DFT code's and VASP's sizes differed by over a quarter at 3 of 36 sites of Pd.", "At Pd1, Pd2 and Ge, a coarser mesh of k-points may change the gradient by up to a quarter, or by 0.04 × 10²¹ V/m² where it is small."]}, "run_times": {"this_property": ["Our DFT code, r²SCAN single point with electric field gradients (12 atoms, 972 k-points): 2.6 min on 4 vCPUs (Intel Xeon).", "Our DFT code, r²SCAN single point with electric field gradients on a coarser k-mesh as a check (12 atoms, 480 k-points): 75 s on 4 vCPUs (Intel Xeon).", "Our DFT code, r²SCAN single point (12 atoms, 480 k-points): 14 s on 16 vCPUs (AMD EPYC).", "Together these used 19 vCPU-minutes."]}}